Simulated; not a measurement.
{"formula": "CsDyCdSe3", "space_group": "Cmcm", "property": "a lanthanide's 4f levels, the gap with them, and whether a valence holds", "method": {"name": "r²SCAN+U on the 4f shell, starting from the crystal as relaxed in r²SCAN+rVV10", "program": "our DFT code", "settings": {"U": 5, "valence": 3}, "run_in": "r²SCAN+U, with Dy³⁺ and U = 5 eV", "in_general": "The crystal is recalculated, unmoved, with U on the 4f electrons, their spins usually parallel, without spin–orbit coupling or multiplets. Gaps are mostly too narrow: at U = 5 eV, EuO gets 0.3 eV in its measured cell, against 0.9 measured (Steeneken, arXiv:1203.6771), and less if relaxed without U. Trivalent ions' 4f levels lie 1.5 to 2.5 eV too low against anions' states, which widens Ce³⁺'s gaps. Our DFT code or VASP gives the states and their weights on the 4f shell, and our own scripts steer the shell to its valence and read the levels from those weights.", "caveats": ["Against an anion's states this method often puts a trivalent ion's 4f levels 1.5 to 2.5 eV too low, as measured gaps show.", "The U of 5 eV was chosen here among published values, partly by the measured gaps of the lanthanides' sesquioxides, which may have included this crystal.", "Our PAW files hold the 4f electrons of Dy in the core, as those of a trivalent ion, so its 4f moments and levels are left out unless a method treats that shell by name."]}, "notes": ["Which orbitals are filled was chosen by a search in PBEsol+U, which doesn't prove that no filling is lower."], "values": {"band_gap_with_the_4f_electrons_by_r²SCAN+U_in_eV": 2.23, "position_of_the_highest_filled_4f_level_by_r²SCAN+U_in_eV": -4.3, "position_of_the_lowest_empty_4f_level_by_r²SCAN+U_in_eV": 2.2, "whether_the_4f_shell_keeps_its_valence_in_r²SCAN+U": true}, "structure": {"cell": {"a": 4.239, "b": 15.825, "c": 11.058}, "sites": [["Cs", "4c", 0, 0.257, 0.25], ["Dy", "4a", 0, 0, 0], ["Cd", "4c", 0, 0.543, 0.25], ["Se", "4c", 0, 0.9407, 0.25], ["Se", "8f", 0, 0.3792, 0.5439]], "relaxed_in": "r²SCAN+rVV10", "starting_structure": "a measured one from the Crystallography Open Database"}, "notes_on_the_results": {"notes": ["4f levels: our DFT code calculated the crystal again in r²SCAN+U, with U − J = 5 eV on Dy's 4f electrons, which are in the valence, without spin–orbit coupling and without moving an atom. It started Dy as Dy³⁺, 4f⁹, with all 4f spins parallel.", "The shell keeps that count. Its empty orbitals take 0.05 electrons more, by mixing with the neighbours' states.", "The highest filled 4f level is centred 4.3 eV below the top of the filled states that are less than half 4f, and the lowest empty one 2.2 eV above that top. Against an anion's states this method often puts a trivalent ion's 4f levels 1.5 to 2.5 eV too low, as measured gaps show.", "Band gap with the 4f electrons: 2.23 eV, from states that are 0% 4f to states that are 100% 4f.", "The spin moment on Dy is 5.02 μB, and the net spin moment 5.00 μB per formula unit. By Hund's rules the free ion has an orbital moment too, which is left out here, and which adds to the spin, for J = 15/2 and gJ = 10.00 μB."]}, "run_times": {"this_calculation": ["Our DFT code, r²SCAN+U ground state and band edges, after a search of 4f occupations in PBEsol+U (12 atoms, 20 k-points, spin-polarised): 2.7 min on 16 vCPUs (Intel Xeon)."]}}